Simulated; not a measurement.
{"formula": "Ba5Sr5In2", "space_group": "C2/m", "property": "plasma frequency and Fermi velocity", "method": {"name": "r²SCAN", "program": "The DFT code and BoltzTraP2 26.3.1", "known_error": "In our tests on 28 metals, its plasma frequencies missed the measured ones by 13% in the median and were mostly too high, most of all in the magnets Fe and FeSn, at 1.7 and 2.6 times the measured."}, "notes": ["BoltzTraP2 interpolated the bands from 1960 irreducible k-points. The sums over the Fermi surface are at 300 K, without spin–orbit coupling. The plasma frequency is Drude's, unscreened. All electrons are taken to have one mean free path λ, which isn't calculated. Correlations that make electrons heavier are left out.", "These are the figures of the magnetic order that is given, and can change much with that order."], "caution": "The crystal's structure or ground state is in some doubt; see the notes after the results.", "structure": {"cell": {"a": 19.034, "b": 5.951, "c": 12.556, "beta": 120.37}, "sites": [["Ba", "2a", 0, 0, 0], ["Ba", "4i", 0.1166, 0, 0.8093], ["Ba", "4i", 0.1694, 0, 0.5071], ["Sr", "2d", 0, 0.5, 0.5], ["Sr", "4i", 0.2403, 0, 0.17], ["Sr", "4i", 0.4267, 0, 0.7877], ["In", "4i", 0.3603, 0, 1.0019]], "relaxed_in": "r²SCAN", "starting_structure": "a calculated one from the Alexandria database"}, "values": {"plasma_frequency_eV": 1.48, "rms_fermi_velocity_1e5_m_per_s": 2.17, "resistivity_times_mean_free_path_1e-16_ohm_m2": 53.7, "lowest_plasma_frequency_eV": 1.38, "highest_plasma_frequency_eV": 1.57, "resistivity_times_mean_free_path_along_best_axis_1e-16_ohm_m2": 49.0, "resistivity_times_mean_free_path_along_worst_axis_1e-16_ohm_m2": 58.9, "spin_polarisation_of_current_percent": 18}, "ground_state": {"method": "r²SCAN", "program": "dft", "energy_above_hull_meV_per_atom": 72, "magnetic_order": "ferrimagnetic"}, "notes_on_the_results": {"notes": ["The plasma frequency is 1.57 eV at 8° from the normal to the ab plane, 1.48 along b and 1.38 at 8° from a, with a root mean square of 1.48.", "The resistivity times λ is 49.0 × 10⁻¹⁶ Ω m² at 15° from c, 54.1 along b and 58.9 at 15° from the normal to the bc plane, with a harmonic mean of 53.7.", "The mean plasma frequency is 1.14 eV for the majority spin and 0.94 eV for the minority spin, which add in squares. In these sums the two spins have 0.55 and 0.36 states per eV and atom, with root-mean-square velocities of 2.14 and 2.21 × 10⁵ m/s. With one relaxation time, the current's spin polarisation is 18%, in favour of the majority spin.", "The remaining notes are on the crystal's structure and ground state.", "DFT often gives a metal weak moments that the real one lacks, so this one's may not be real."]}, "run_times": {"this_property": ["r²SCAN single point with band energies, 10 runs (12 atoms, 144 k-points, spin-polarised): from 71 s (bands at 40 k-points) to 3.7 min (bands at 980 k-points) on 16 vCPUs (AMD EPYC), summing to 22 min.", "BoltzTraP2, band interpolation and Boltzmann transport, 5 runs (12 atoms): from 3 s (17 bands, 40 irreducible k-points) to 20 s (18 bands, 1,960 irreducible k-points) on 4 vCPUs (AMD EPYC), summing to 36 s.", "Together these used 5.8 vCPU-hours."]}}